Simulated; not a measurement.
{"material": "amorphous SiO₂/largely crystalline HfO₂ with an oxide layer of 75% Sn and 25% Al", "family": "dipole layers between amorphous silica and largely crystalline hafnia", "design": {"dopant": "Sn", "codopant": "Al", "share": 25}, "added_cations_1e14_per_cm2": {"Al": 1.81, "Sn": 5.44}, "method": "Learned potentials made this structure. NEP89 quenched the two films, and PET-MAD relaxed them, and then, with every mass set to 25 u, melted the middle of the stack at 5000 K, held it at 3200 K for 4.5 ps, cooled it to 1400 K in 9 ps and then to 100 K, and relaxed it. r²SCAN at 500 eV (PAW, Γ point, dipole correction) then relaxed it for up to 12 steps, towards 0.12 eV/Å. Atoms tagged 0 stayed where the potentials put them, and those tagged 2 moved as one body. The undoped stacks' and crystalline oxides' values were calculated beforehand in the DFT code, with the same PAW files. A threshold shift is the vacuum step of a blank, which is the same stack with a layer of HfO₂, less this stack's.", "check_against_measurements": "This method missed its check: for six elements, differences between mean shifts were 0.32 V off, where 0.25 was allowed and predicting no change gives 0.44. That supports a large change's direction, and not its size. The other quantities are unchecked. Measured with Al alone, in other stacks: +40 mV for each 10¹⁴/cm² (Suarez-Segovia et al., IEEE Electron Device Letters), and +0.12 V for 0.56 nm of its oxide (Zheng et al., IEEE Transactions on Electron Devices, 2022). No measured shift was compared for Sn.", "limits": "There is no silicon channel, gate metal or fixed charge, and the layer was put at the interface by hand. The potentials have no explicit long-range electrostatics. PET-MAD's energies favour large dipoles more than r²SCAN's do, so it probably exaggerates differences between layers. The slab's free faces can set its gap. The melt's height is fixed by an assumed volume for each oxide, which the added thickness mostly repeats.", "note": "This is one small glass. Its step scatters from glass to glass by 0.6 to 1.2 V, depending on the layer, so only the mean of many is a prediction. A state's shares are as the DFT code divides it among the atoms, and another division would give other shares.", "zero_of_the_shifts": "The blank only adds HfO₂ to HfO₂, which should shift nothing, yet its vacuum step lies 0.26 ± 0.05 V from that of the stack with no layer, for an unknown cause. So the zero of these shifts is unsure by about that much, and those from the blank were mostly more negative than the measured ones.", "threshold_shift_of_all_cells_V": {"mean": 0.015, "standard_error": 0.067, "cells": 117, "mean_from_the_stack_with_no_layer": 0.282}, "r2SCAN": {"vacuum_step_hafnia_less_silica_eV": -2.609, "slab_gap_eV": 2.929, "highest_filled_state_shares": {"O": 0.96, "Si": 0.03, "Hf": 0.0, "Sn": 0.0, "Al": 0.01}, "lowest_empty_state_shares": {"O": 0.6, "Si": 0.03, "Hf": 0.04, "Sn": 0.32, "Al": 0.0}, "threshold_shift_V": 0.223, "largest_force_left_eV_per_angstrom": 0.066, "dopants": {"Al": {"effective_coordination_number": 3.93, "oxygen_bond_angstrom": 1.779, "share_of_its_oxygens_on_Si": 0.5, "share_of_its_oxygens_on_Hf": 0.38}, "Sn": {"effective_coordination_number": 4.72, "oxygen_bond_angstrom": 2.009, "share_of_its_oxygens_on_Si": 0.44, "share_of_its_oxygens_on_Hf": 0.48}}, "Si_O_Si_bridges": 41, "oxygens_on_one_Si": 14, "O_O_bonds": 0}, "structure_from_the_learned_potentials": {"cell_angstrom": [10.5, 10.5, 29.0], "elements": "O Si Si Si O O O Si O O O Si Si O Si O Si Si Si O Si O O Si O O O Si Si O O O O O Si O O Si O O Si O O O O Si O O Si O O O O Si O Si O O O Si Si O O Si O O O O O O O O Hf O O Hf O O O O Hf O O Hf Hf O Hf O O O Hf O Hf O O O O O Hf O Hf O O O Hf O O Hf O O Hf Hf O O Hf O O O O Hf Hf O O O O Hf O Hf O O Hf O O O Hf O O O Hf O Hf O O Hf O Sn O Sn O O O Al Sn O O O O O Al O O Sn O Sn O Sn O", "tags": "11100011111001000110111001011001110001011000001100101011000001110010000121212211121221122211111221212111221211112122221122111122221211222222112111111111111111111111111", "positions_angstrom": [[5.793, 2.015, 16.294], [3.331, 2.708, 10.921], [6.642, 7.039, 9.071], [1.159, 3.825, 5.893], [6.919, 7.622, 5.909], [6.469, 1.469, 6.13], [10.496, 4.177, 9.833], [7.572, 4.561, 10.656], [9.814, 10.341, 12.242], [7.724, 0.952, 11.067], [4.918, 9.784, 11.026], [8.874, 3.632, 6.219], [10.361, 4.846, 8.394], [0.692, 0.814, 15.228], [3.841, 4.795, 5.697], [1.033, 4.197, 7.48], [7.846, 0.888, 6.808], [7.132, 1.541, 9.661], [4.339, 0.201, 9.834], [4.77, 3.497, 5.298], [5.218, 3.995, 12.628], [10.024, 0.99, 9.94], [0.212, 8.146, 12.667], [8.081, 8.376, 6.793], [1.217, 0.791, 8.13], [8.777, 4.849, 11.658], [1.856, 8.238, 7.311], [2.075, 0.571, 14.467], [0.552, 10.43, 9.325], [8.982, 2.022, 6.512], [10.392, 9.069, 8.762], [0.134, 9.001, 16.406], [5.868, 7.56, 10.378], [5.0, 7.938, 12.933], [2.26, 1.358, 7.027], [3.602, 4.779, 7.296], [3.718, 9.927, 8.52], [9.303, 1.15, 11.378], [2.317, 4.683, 5.105], [7.498, 3.129, 9.827], [9.967, 10.393, 15.898], [7.567, 8.204, 8.352], [1.594, 2.268, 5.878], [10.159, 4.002, 5.267], [4.715, 6.122, 5.375], [6.066, 3.047, 6.181], [6.279, 4.623, 11.652], [5.55, 1.24, 9.5], [0.318, 7.854, 7.786], [0.245, 6.421, 8.56], [1.356, 9.782, 10.626], [8.157, 9.908, 6.252], [1.999, 3.298, 11.674], [4.162, 3.597, 8.239], [9.822, 2.426, 12.137], [5.809, 8.556, 11.67], [7.372, 3.883, 5.657], [3.384, 2.216, 7.84], [7.768, 0.681, 8.393], [3.17, 9.232, 7.144], [5.41, 7.195, 6.385], [3.874, 3.781, 9.809], [7.466, 5.734, 9.539], [0.789, 9.55, 12.117], [5.585, 6.609, 7.9], [2.811, 0.039, 6.251], [3.154, 1.2, 10.389], [9.612, 7.793, 6.665], [8.996, 4.578, 7.541], [4.389, 8.449, 6.453], [5.712, 3.369, 7.753], [7.361, 8.814, 12.107], [4.191, 0.023, 23.467], [7.268, 3.534, 18.014], [5.663, 0.024, 22.082], [2.807, 0.01, 19.74], [2.898, 8.781, 23.839], [8.183, 7.022, 21.887], [6.976, 6.932, 18.338], [7.007, 8.693, 20.264], [8.152, 10.434, 19.816], [8.186, 3.523, 21.889], [8.672, 7.006, 14.382], [4.191, 3.524, 23.469], [6.775, 5.276, 22.373], [4.401, 6.794, 18.096], [0.519, 5.235, 18.356], [5.658, 7.025, 22.079], [0.092, 1.773, 23.89], [0.091, 8.775, 23.892], [5.851, 1.694, 18.336], [10.322, 3.298, 18.321], [8.532, 3.428, 19.711], [4.186, 8.838, 19.622], [1.668, 5.34, 20.224], [2.937, 0.025, 21.881], [5.339, 8.772, 23.895], [5.508, 8.823, 16.4], [9.443, 3.523, 23.47], [5.43, 5.069, 16.599], [1.524, 5.278, 22.368], [9.474, 1.518, 19.814], [4.807, 3.329, 18.927], [9.514, 5.156, 19.876], [1.528, 1.776, 22.366], [0.407, 7.027, 22.077], [1.209, 0.128, 18.472], [6.778, 1.774, 22.375], [4.194, 0.733, 18.57], [2.446, 4.472, 18.016], [3.056, 5.942, 16.484], [8.421, 6.971, 19.736], [5.663, 3.525, 22.082], [9.83, 6.917, 18.25], [1.527, 8.776, 22.365], [0.412, 0.025, 22.076], [0.089, 5.275, 23.892], [5.336, 5.275, 23.895], [4.275, 5.409, 20.172], [3.039, 3.736, 19.78], [9.441, 7.024, 23.469], [8.189, 0.018, 21.889], [7.063, 5.168, 20.224], [4.001, 4.998, 12.879], [2.083, 1.911, 20.195], [5.738, 8.57, 18.276], [2.935, 3.526, 21.885], [9.446, 0.022, 23.468], [8.149, 5.276, 23.843], [8.152, 1.776, 23.844], [6.765, 3.837, 15.947], [2.895, 5.28, 23.839], [9.456, 8.949, 19.581], [4.551, 2.609, 12.036], [6.776, 8.774, 22.372], [2.931, 7.034, 21.883], [0.41, 3.526, 22.077], [2.899, 1.777, 23.838], [4.188, 7.026, 23.468], [5.339, 1.774, 23.895], [3.126, 7.074, 19.75], [1.696, 8.698, 20.181], [8.149, 8.774, 23.845], [5.692, 5.23, 18.685], [8.537, 4.338, 15.392], [9.918, 5.583, 14.772], [8.842, 10.052, 14.795], [4.569, 8.799, 14.668], [0.499, 4.744, 13.251], [9.462, 0.782, 17.165], [5.578, 10.416, 13.886], [0.028, 1.514, 18.373], [8.842, 8.672, 13.358], [6.951, 1.8, 20.161], [0.745, 5.607, 16.24], [3.294, 7.398, 15.25], [3.332, 10.442, 15.301], [1.888, 7.097, 18.093], [10.309, 4.005, 11.567], [5.794, 3.332, 14.073], [6.846, 10.38, 18.289], [2.379, 4.056, 13.534], [2.967, 4.374, 15.336], [0.495, 8.617, 18.302], [2.841, 2.021, 14.112], [4.815, 1.518, 14.591], [1.877, 10.203, 13.124]]}, "structure_after_r2SCAN": {"cell_angstrom": [10.5, 10.5, 29.0], "elements": "O Si Si Si O O O Si O O O Si Si O Si O Si Si Si O Si O O Si O O O Si Si O O O O O Si O O Si O O Si O O O O Si O O Si O O O O Si O Si O O O Si Si O O Si O O O O O O O O Hf O O Hf O O O O Hf O O Hf Hf O Hf O O O Hf O Hf O O O O O Hf O Hf O O O Hf O O Hf O O Hf Hf O O Hf O O O O Hf Hf O O O O Hf O Hf O O Hf O O O Hf O O O Hf O Hf O O Hf O Sn O Sn O O O Al Sn O O O O O Al O O Sn O Sn O Sn O", "tags": "11100011111001000110111001011001110001011000001100101011000001110010000121212211121221122211111221212111221211112122221122111122221211222222112111111111111111111111111", "positions_angstrom": [[5.474, 2.043, 16.171], [3.246, 2.717, 10.878], [6.632, 7.046, 9.061], [1.159, 3.825, 5.893], [6.919, 7.622, 5.909], [6.469, 1.469, 6.13], [10.439, 4.179, 9.829], [7.512, 4.556, 10.642], [9.773, 10.321, 12.186], [7.714, 0.964, 11.052], [4.776, 9.759, 11.017], [8.874, 3.632, 6.219], [10.361, 4.846, 8.394], [0.476, 0.856, 15.11], [3.841, 4.795, 5.697], [1.033, 4.197, 7.48], [7.846, 0.888, 6.808], [7.112, 1.538, 9.647], [4.291, 0.212, 9.824], [4.77, 3.497, 5.298], [5.123, 4.012, 12.568], [10.038, 1.006, 9.93], [0.103, 8.12, 12.642], [8.081, 8.376, 6.793], [1.217, 0.791, 8.13], [8.692, 4.792, 11.696], [1.856, 8.238, 7.311], [1.893, 0.623, 14.421], [0.552, 10.429, 9.317], [8.982, 2.022, 6.512], [10.392, 9.069, 8.762], [-0.234, 9.097, 16.288], [5.784, 7.552, 10.328], [4.881, 7.89, 12.874], [2.26, 1.358, 7.027], [3.602, 4.779, 7.296], [3.718, 9.927, 8.52], [9.29, 1.155, 11.351], [2.317, 4.683, 5.105], [7.463, 3.131, 9.812], [9.679, 10.503, 15.725], [7.567, 8.204, 8.352], [1.594, 2.268, 5.878], [10.159, 4.002, 5.267], [4.715, 6.122, 5.375], [6.066, 3.047, 6.181], [6.176, 4.619, 11.579], [5.53, 1.225, 9.527], [0.318, 7.854, 7.786], [0.245, 6.421, 8.56], [1.341, 9.756, 10.62], [8.157, 9.908, 6.252], [1.913, 3.321, 11.606], [4.162, 3.597, 8.239], [9.812, 2.407, 12.145], [5.682, 8.535, 11.617], [7.372, 3.883, 5.657], [3.384, 2.216, 7.84], [7.768, 0.681, 8.393], [3.17, 9.232, 7.144], [5.41, 7.195, 6.385], [3.851, 3.787, 9.805], [7.471, 5.761, 9.56], [0.73, 9.504, 12.086], [5.585, 6.609, 7.9], [2.811, 0.039, 6.251], [3.094, 1.21, 10.357], [9.612, 7.793, 6.665], [8.996, 4.578, 7.541], [4.389, 8.449, 6.453], [5.712, 3.369, 7.753], [7.226, 8.854, 12.013], [3.679, 0.107, 23.311], [6.905, 3.503, 17.924], [5.152, 0.108, 21.926], [2.32, 0.102, 19.588], [2.387, 8.865, 23.683], [7.672, 7.107, 21.732], [6.5, 7.035, 18.221], [6.497, 8.784, 20.122], [7.635, 10.514, 19.68], [7.675, 3.608, 21.733], [8.429, 7.033, 14.206], [3.68, 3.608, 23.314], [6.264, 5.361, 22.217], [3.908, 6.825, 17.863], [0.033, 5.326, 18.231], [5.147, 7.109, 21.924], [-0.42, 1.858, 23.734], [-0.42, 8.859, 23.736], [5.379, 1.774, 18.19], [9.871, 3.393, 18.217], [8.081, 3.5, 19.604], [3.683, 8.898, 19.418], [1.181, 5.427, 20.074], [2.426, 0.109, 21.725], [4.827, 8.857, 23.739], [5.216, 8.791, 16.221], [8.931, 3.608, 23.314], [5.404, 5.151, 16.43], [1.013, 5.362, 22.212], [8.978, 1.57, 19.627], [4.335, 3.432, 18.699], [9.034, 5.25, 19.75], [1.017, 1.86, 22.21], [-0.104, 7.111, 21.921], [0.721, 0.216, 18.342], [6.267, 1.858, 22.219], [3.716, 0.826, 18.44], [1.956, 4.596, 17.873], [2.452, 6.172, 16.315], [7.929, 7.047, 19.6], [5.151, 3.609, 21.927], [9.343, 7.011, 18.118], [1.016, 8.86, 22.209], [-0.1, 0.11, 21.92], [-0.422, 5.36, 23.736], [4.825, 5.359, 23.74], [3.804, 5.491, 19.988], [2.582, 3.832, 19.598], [8.929, 7.109, 23.313], [7.678, 0.102, 21.733], [6.577, 5.243, 20.056], [3.908, 5.014, 12.826], [1.601, 2.0, 20.036], [5.276, 8.644, 18.108], [2.424, 3.61, 21.729], [8.934, 0.106, 23.313], [7.638, 5.361, 23.687], [7.64, 1.86, 23.688], [6.609, 3.816, 15.856], [2.384, 5.364, 23.683], [8.949, 9.035, 19.446], [4.432, 2.606, 12.033], [6.265, 8.859, 22.217], [2.42, 7.118, 21.727], [-0.101, 3.611, 21.921], [2.388, 1.861, 23.682], [3.676, 7.11, 23.312], [4.828, 1.858, 23.739], [2.656, 7.141, 19.593], [1.199, 8.783, 20.037], [7.638, 8.858, 23.69], [5.255, 5.304, 18.463], [8.379, 4.303, 15.251], [9.643, 5.579, 14.512], [8.592, 10.137, 14.599], [4.285, 8.835, 14.504], [0.402, 4.799, 13.134], [9.095, 0.946, 16.905], [5.331, 10.423, 13.724], [-0.44, 1.614, 18.211], [8.708, 8.709, 13.237], [6.446, 1.859, 20.036], [0.341, 5.78, 16.085], [2.863, 7.57, 15.056], [3.159, 10.538, 15.264], [1.39, 7.219, 17.973], [10.247, 3.984, 11.534], [5.686, 3.33, 13.99], [6.364, 10.454, 18.134], [2.269, 4.104, 13.448], [2.664, 4.551, 15.267], [-0.004, 8.714, 18.189], [2.637, 2.09, 14.057], [4.626, 1.541, 14.422], [1.792, 10.173, 13.118]]}, "run_times": ["melt and quench of 2 cells with the learned potential PET-MAD, 64 runs (167 atoms): 3,048 to 6,376 s each on 4 vCPUs (AMD EPYC, Intel Xeon).", "r²SCAN relaxation, 128 runs (167 atoms): 121 to 1,069 s each on 16 vCPUs (AMD EPYC, Intel Xeon).", "HSE06 single point, 2 runs (167 atoms): 649 to 962 s each on 16 vCPUs (Intel Xeon)."]}